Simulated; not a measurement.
{"formula": "LaZr2", "space_group": "Cmcm", "property": "optical response and colour of a metal", "method": {"name": "r²SCAN", "program": "dft", "known_error": "In our tests on 21 metals, its reflectance near 633 nm missed the measured one by 4 percentage points in the median, but by 19 to 28 in copper, TiN and AuAl₂, and in an earlier test by 38 in VN."}, "notes": ["The spectrum is that of independent particles, without local fields or spin–orbit coupling. The free electrons' damping isn't calculated, but taken as 0.1 eV. The transitions between bands are smeared by 0.1 eV, and their lifetimes, which would smooth peaks and dips, are left out.", "A reflectance is a flat surface's at normal incidence, and the colour is that of its mirror reflection in daylight. They and ε are means over polarisations. The film is free-standing and has that mean ε, and the sunlight is AM1.5G. The sphere is far smaller than the wavelength, and a value for a range is a mean over photon energy.", "r²SCAN misplaces the f levels of La, so the transitions from or to them are unreliable.", "The lowest plasmon is taken as the first energy at which ε₁ rises through zero with an ε₂ under 2, or under 5 if that zero is sharp. The strongest peak of energy loss can lie far higher. Over 8 eV ε₁ often grazes zero, so the plasmon can be many eV wide, and another zero could have counted. Its energy hasn't been tested against measurement."], "structure": {"cell": {"a": 3.337, "b": 18.692, "c": 5.333}, "sites": [["La", "4c", 0, 0.0613, 0.25], ["Zr", "4c", 0, 0.3663, 0.25], ["Zr", "4c", 0, 0.7261, 0.25]], "relaxed_in": "r²SCAN", "starting_structure": "a calculated one from the Alexandria database"}, "values": {"unscreened_plasma_energy_of_free_electrons_eV": 2.63, "least_unscreened_plasma_energy_over_polarisations_eV": 1.51, "polarisation_of_plasmon_and_onset": "along a", "lowest_plasmon_eV": 11.95, "interband_onset_eV": null, "reflectance_percent": {"450 nm": 63, "550 nm": 64, "633 nm": 65, "650 nm": 65}, "permittivity_at_633_nm": {"ε1": -8.9, "ε2": 26}, "interband_ε2": {"0.5 eV": 117, "0.75 eV": 78, "1 eV": 56, "1.25 eV": 47, "1.5 eV": 38, "2 eV": 26, "3 eV": 13, "5 eV": 5.7}, "plasmonic_quality_−ε1/ε2_at_633_nm": 0.34, "colour_CIELAB": {"L*": 84, "a*": 0, "b*": 1, "C*": 1}, "sunlight_absorbed_by_an_opaque_piece_percent": 33, "daylight_through_a_10_nm_film_percent": 18, "width_of_hyperbolic_range_eV": 0.0, "absorption_of_a_small_sphere_in_water_um2_per_um3": {"400 to 700 nm": 13, "700 to 1350 nm": 3.4}, "mean_interband_ε2_from_800_to_2500_nm": 64}, "ground_state": {"method": "r²SCAN", "program": "dft", "energy_above_hull_meV_per_atom": 113, "magnetic_order": "none"}, "notes_on_the_results": {"notes": ["The free electrons' plasma energy is 2.63 eV (3.3 along a, 1.5 along b and 2.7 along c). The plasmon is given for light polarised along a, where the crystal conducts best. That polarisation's ε₁ first rises through zero at 0.32 eV, but with an ε₂ of 114 that is too damped to count as a plasmon. The lowest zero that is sharp, or has little loss, is the plasmon at 11.95 eV.", "For light polarised along a, the ε₂ of the transitions between bands is already over 1 at 0.3 eV, the lowest energy that is looked at, so no onset is given. A clear window, in which it stays under 1 just above the plasmon, is looked for only where the plasmon lies under 5 eV.", "At 633 nm, depending on the polarisation, it reflects 65% along a, 61% along b and 69% along c, a contrast of 8 points.", "The absorption of a small sphere of it in water has no strong, clear peak between 0.5 and 5 eV, but rises to 94 μm² per μm³ by 5 eV. The sphere's plasmon needs ε₁ near −3.5 and a small ε₂.", "From 0.56 eV to 1.14 eV, ε₁ is negative for one polarisation and positive for another. But to count as hyperbolic it has to be larger in size than ε₂ in both, and no such range is 0.05 eV wide. Within that stretch it comes nearest at 0.81 eV, where ε is −13 + 63i along a, 17 + 69i along b and −21 + 85i along c."]}, "run_times": {"this_property": ["r²SCAN single point with independent-particle optics (6 atoms, 360 k-points, 180-point k-mesh for the optics, 126 bands, k·p interpolation between the k-points): 63 s on 4 vCPUs (AMD EPYC)."]}}